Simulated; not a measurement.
{"formula": "Ni3B7O13I", "space_group": "F-43c", "property": "electronic permittivity and Born charges", "method": {"name": "HSE06 perturbation theory, with the ions held, on the structure from r²SCAN+U (U = 2.4 eV on Ni), in its magnetic order and averaged over that order's domains", "program": "dft", "known_error": "In our tests of HSE06 on 15 magnetic insulators, beside four in which it gave no value or didn't finish, the electronic permittivity was typically 6% from the measured one, and no crystal's mean error was much over 10%, except in two compounds of Eu, whose values were 20 and 51% too high."}, "notes": ["The indices and the reflectance, at normal incidence, hold well below the gap and above the vibrations, and the polarisability is by Clausius and Mossotti's relation.", "Tensors have x along a and y in the plane of a and b, and a Born tensor is that of the atom at its site's listed position, with a row for each direction of the field. An element's sites are numbered in the structure's order.", "The structure's stability wasn't tested in HSE06.", "The values leave out spin–orbit coupling.", "The remaining notes are on the crystal's structure and ground state.", "In our tests on oxides of divalent Mn or Ni, the gap in r²SCAN with a U was mostly too narrow, by up to 1.8 eV.", "With spin–orbit coupling a gap in r²SCAN+U is usually too narrow, so it needn't be nearer the real one than the gap without.", "r²SCAN+U can choose the wrong magnetic order, or give one to a crystal that really has none."], "caution": "The crystal's structure or ground state is in some doubt; see the notes after the results.", "structure": {"cell": {"a": 12.051}, "sites": [["Ni", "24c", 0, 0.25, 0.25], ["B", "24d", 0.25, 0, 0], ["B", "32e", 0.0801, 0.0801, 0.0801], ["O", "8a", 0, 0, 0], ["O", "96h", 0.0183, 0.0977, 0.1799], ["I", "8b", 0.25, 0.25, 0.25]], "relaxed_in": "r²SCAN+U (U = 2.4 eV on Ni)", "starting_structure": "a calculated one from the Materials Project"}, "values": {"electronic_permittivity": 3.78, "refractive_index": 1.94, "principal_refractive_indices": [1.943, 1.943, 1.943], "birefringence": 0.0, "reflectance_below_the_gap": 0.103, "electronic_polarisability_Å3_per_formula_unit": 25.1, "electronic_permittivity_tensor": [[3.78, 0, 0], [0, 3.78, 0], [0, 0, 3.78]], "born_charges_e": [{"site": "Ni", "mean": 2.4, "tensor": [[2.93, 0, 0], [0, 2.13, 0], [0, 0, 2.13]]}, {"site": "B1", "mean": 2.5, "tensor": [[2.5, 0, 0], [0, 2.5, 0.16], [0, -0.16, 2.5]]}, {"site": "B2", "mean": 2.56, "tensor": [[2.56, 0.1, 0.1], [0.1, 2.56, 0.1], [0.1, 0.1, 2.56]]}, {"site": "O1", "mean": -2.13}, {"site": "O2", "mean": -1.8, "tensor": [[-1.4, -0.2, 0.4], [-0.06, -1.98, 0.03], [0.48, 0.1, -2.01]]}, {"site": "I", "mean": -1.22}]}, "ground_state": {"method": "r²SCAN+U", "program": "dft", "energy_above_hull_meV_per_atom": 0, "magnetic_order": "antiferromagnetic"}, "notes_on_the_results": {"notes": ["The remaining notes are on the crystal's structure and ground state.", "The ground state's band edges weren't searched for again with spin–orbit coupling, so its gap with that may be too wide."]}, "run_times": {"this_property": ["HSE06 single point (48 atoms, 2×2×2 k-mesh, spin-polarised): 4.3 min on 16 vCPUs (AMD EPYC).", "HSE06 DFPT permittivity and Born charges with their ground state (48 atoms, 2×2×2 k-mesh, further k-points of its own for the field's response, spin-polarised): 13 min on 32 vCPUs (AMD EPYC).", "Together these used 8.0 vCPU-hours."]}}